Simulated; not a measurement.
{"formula": "Y6Au2C", "space_group": "P2_1/c", "property": "Mössbauer parameters", "of": {"nucleus": "197Au"}, "method": {"name": "r²SCAN", "program": "dft", "known_error": "Those of linear gold(I) were 11 to 38% too small, and those of square-planar gold(III) up to 1.9 mm/s off, most of all where the measured one is near zero."}, "notes": ["Spin–orbit coupling is left out, which can move the gradients at and beside Au. In our tests it moved some heavy elements' by next to nothing, and Bi's in Bi₂Se₃ by over half.", "The line was fitted to shifts from −1.47 to +2.45 mm/s, so one outside that range may be further off."], "structure": {"cell": {"a": 6.697, "b": 7.024, "c": 11.757, "beta": 123.94}, "sites": [["Y", "4e", 0.1346, 0.0243, 0.2407], ["Y", "4e", 0.2476, 0.7127, 0.0542], ["Y", "4e", 0.3445, 0.1973, 0.0531], ["Au", "4e", 0.2808, 0.0685, 0.7516], ["C", "2a", 0, 0, 0]], "relaxed_in": "r²SCAN", "starting_structure": "a calculated one from the Alexandria database"}, "values": {"sites": {"Au": {"isomer_shift_mm_per_s": null, "quadrupole_splitting_mm_per_s": 0.94, "Vzz_1e21_V_per_m2": 8.58, "asymmetry": 0.42, "Vzz_axis": "at 51° to its shortest bond (to Y)"}}}, "ground_state": {"method": "r²SCAN", "program": "dft", "energy_above_hull_meV_per_atom": 5, "magnetic_order": "none"}, "notes_on_the_results": {"notes": ["The parameters are for atoms at rest. Velocities are for the γ ray of 77.3 keV. The splitting has the sign of eQVzz, for the ground level's tabulated quadrupole moment Q of +547 mb (Stone, IAEA, INDC(NDS)-0833, 2021).", "At Au the isomer shift comes out as +6.56 mm/s.", "By Löwdin's projections in the DFT code, Au's d orbitals hold 9.52 electrons, and dxy + dx²−y² − (dxz + dyz)/2 − dz² is −0.01, with z along the axis of Vzz. These counts move charge from anions to cations, so they compare only between sites with like neighbours, and to about 0.03 electron. A positive imbalance makes Vzz more positive, but uneven p orbitals, which aren't counted, often outweigh it.", "The isomer shift is against a source in Pt, from the density at the nucleus by a straight line that is fitted to the measured shifts of 12 sites. It misses those by nearly a fifth of their range, so the shift isn't given as a value."]}, "run_times": {"this_property": ["r²SCAN single point with electric field gradients (18 atoms, 420 k-points): 2.2 min on 16 vCPUs (Intel Xeon).", "r²SCAN single point with electric field gradients on a coarser k-mesh as a check (18 atoms, 200 k-points): 2.3 min on 4 vCPUs (Intel Xeon).", "r²SCAN single point (18 atoms, 200 k-points): 31 s on 16 vCPUs (AMD EPYC).", "Together these used 53 vCPU-minutes."]}}